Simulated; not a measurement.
{"formula": "Mn2Ni5Al", "space_group": "Fmmm", "property": "orbital make-up of the electronic states", "method": {"name": "r²SCAN, with Löwdin's projections of the states", "program": "our DFT code", "known_error": "In our tests on 61 crystals, our DFT code and VASP agreed within 0.05 eV on a centre and 1 point on a share nine times in ten, but another choice of orbitals often changes a share by 10 to 60% of itself, and typically moves a centre by 0.1 eV, or by 0.3 for an early metal's d and 0.7 for a metal's p."}, "notes": ["Our DFT code projects the states on free atoms' orbitals, made orthogonal by Löwdin's method, and our own script averages over energy, so counts and shares are approximate.", "A shell's centre is the mean energy of the middle 80% of its filled states, over all its element's atoms, and its marks are the means around their 10% and 90% points. Its count includes its share of the bonds, so a formally empty shell has one too.", "Energies are from the Fermi level, and states are counted down to −12 eV, or −17 for Al 3p. A shell may have gaps between its marks, so its centre is a mean and needn't be a level. Weight in a distant band can pull a mark far out, and the centre too.", "Densities of states are of both spins, and are converged to about 5%, except beside narrow peaks and in dips. Those at the Fermi level are averaged over about 0.1 eV, so beside a steep edge they take in its tail.", "The rest of the states lies in shells that aren't named, such as most elements' outer s, or in no orbital, as between the atoms. Most metals' empty p shells aren't projected on, so their neighbours' counts and shares take in part of that weight.", "The remaining notes are on the crystal's structure and ground state.", "r²SCAN can give a metal moments that are too large, or that the real one lacks, and can choose the wrong order."], "caution": "The crystal's structure or ground state is in some doubt; see the notes after the results.", "values": {"filled_shells": {"Mn 3d": {"electrons_per_atom": 5.6, "centre_eV": -3.02, "lower_mark_eV": -4.6, "upper_mark_eV": -1.0}, "Ni 3d": {"electrons_per_atom": 8.9, "centre_eV": -1.93, "lower_mark_eV": -3.7, "upper_mark_eV": -0.6}, "Al 3p": {"electrons_per_atom": 2.6, "centre_eV": -4.07, "lower_mark_eV": -6.6, "upper_mark_eV": -1.3}}, "states_at_the_fermi_level_per_eV_per_atom": 0.72, "mean_states_per_eV_per_atom_in_ranges_from_the_fermi_level": {"−1.5 to 0 eV": 1.79, "−0.3 to 0 eV": 0.94, "0 to 0.3 eV": 0.37, "0 to 1.5 eV": 0.53}, "shares_at_the_fermi_level_percent": {"Ni 3d": 79, "Mn 3d": 9, "Al 3p": 3, "the rest": 9}, "states_at_the_fermi_level_per_eV_per_atom_of_its_element": {"Mn 3d": 0.26, "Ni 3d": 0.91, "Al 3p": 0.18}}, "structure": {"cell": {"a": 5.151, "b": 6.819, "c": 10.448}, "sites": [["Mn", "8i", 0, 0, 0.243], ["Ni", "4a", 0, 0, 0], ["Ni", "16j", 0.25, 0.25, 0.1229], ["Al", "4b", 0, 0, 0.5]], "relaxed_in": "r²SCAN", "starting_structure": "a calculated one from the Alexandria database"}, "ground_state": {"method": "r²SCAN", "program": "our DFT code", "energy_above_hull_meV_per_atom": 50, "magnetic_order": "antiferromagnetic"}, "notes_on_the_results": {"notes": ["Within 1.5 eV of the Fermi level the density of states, per eV and atom and averaged over about 0.1 eV, is highest (2.64) at −1.40 eV. Within 1.5 eV of the Fermi level it is lowest (0.20) at +0.40 eV.", "The remaining notes are on the crystal's structure and ground state.", "The crystal's relaxation began in space group I4/mmm with 8 atoms in the primitive cell, and didn't keep that symmetry.", "Against the structure on which the magnetic orders were first compared, the lowest one's relaxation strains the crystal by up to 16.0%."]}, "run_times": {"this_property": ["Our DFT code, r²SCAN single point with density of states (16 atoms, 252 k-points, 1,872-point k-mesh for the density of states, spin-polarised): 54 s on 16 vCPUs (AMD EPYC)."]}}